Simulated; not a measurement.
{"formula": "BaNi3(P2O7)2", "space_group": "P2_1/c", "property": "altermagnetism and spin splitting", "method": {"name": "r²SCAN+U (U = 2.4 eV on Ni)", "program": "dft", "known_error": "Its classing of a given order agreed with a second analysis for all 137 antiferromagnets in our tests, and r²SCAN overstated the largest splitting by 40% in the one metal that we set against photoemission (Yang et al., arXiv:2405.12575)."}, "notes": ["The remaining notes are on the crystal's structure and ground state.", "In our tests on oxides of divalent Mn or Ni, the gap in r²SCAN with a U was mostly too narrow, by up to 1.8 eV.", "r²SCAN+U can choose the wrong magnetic order, or give one to a crystal that really has none."], "structure": {"cell": {"a": 7.533, "b": 7.788, "c": 9.589, "beta": 112.89}, "sites": [["Ba", "2a", 0, 0, 0], ["Ni", "2b", 0.5, 0, 0], ["Ni", "4e", 0.3177, 0.1249, 0.4759], ["P", "4e", 0.1089, 0.0518, 0.6977], ["P", "4e", 0.3977, 0.7015, 0.1952], ["O", "4e", 0.0946, 0.5167, 0.8143], ["O", "4e", 0.1307, 0.1698, 0.5806], ["O", "4e", 0.1884, 0.6337, 0.1765], ["O", "4e", 0.2359, 0.1133, 0.8596], ["O", "4e", 0.3606, 0.6275, 0.6155], ["O", "4e", 0.4784, 0.5728, 0.1146], ["O", "4e", 0.4949, 0.2066, 0.1332]], "relaxed_in": "r²SCAN+U (U = 2.4 eV on Ni)", "starting_structure": "a guess, made by putting other elements into another crystal's structure, and relaxing or resizing it with learned potentials"}, "values": {"is_altermagnet": true, "largest_spin_moment_within_a_sphere_μB": 1.74, "wave_type": "d", "mean_splitting_in_the_top_1_eV_of_filled_states_eV": 0.016, "mean_splitting_in_the_bottom_1_eV_of_empty_states_eV": 0.002, "largest_splitting_in_those_filled_states_eV": 0.108, "is_clearly_below_other_sorts_of_order": true, "best_other_order_less_best_altermagnet_meV_per_magnetic_atom": 0.7}, "ground_state": {"method": "r²SCAN+U", "program": "dft", "energy_above_hull_meV_per_atom": 0, "magnetic_order": "antiferromagnetic"}, "notes_on_the_results": {"notes": ["In the calculated order, spins are parallel out to 3.25 Å, and opposed in all of the Ni1–Ni2 pairs at 4.77 Å and in none at 5.04 Å. An element's sites are numbered as they come in the structure. The real crystal's pattern can be another.", "It is an altermagnet, of d-wave type. No translation or inversion takes one spin's atoms to the other's, but a twofold screw rotation does. So the two spins' bands are split, with a sign that changes across two surfaces through Γ. Of the orders that were searched, the best that isn't an altermagnet lies 0.7 meV per Ni higher. That compares the best order of each sort on the structure and k-points of the search's rougher runs, and so leaves out what each gains by relaxing. An order that alternates from cell to cell is no altermagnet. For each of the 7 distinct ways to double the cell, the one that is most like this order was also run, with no atom moved from this order's own relaxed structure. The lowest of those, which alternates across the (1 0 −1) planes, lies 0.8 meV per Ni higher. The energy that is given for the best other order counts the lowest of the doubled cells too.", "The splittings leave out spin–orbit coupling, and are between each band and the same band of the other spin at its k-point. A mean splitting is over a mesh of 251 k-points that is skewed to keep off the planes where symmetry allows no splitting. The largest splitting found in the top 1 eV of the filled states is 0.11 eV, between −0.61 and −0.51 eV from the valence top, at a point near k = (0.08, 0.2, −0.25). Bands are paired in order of energy, which understates a splitting where they cross. Here k is in the reciprocal axes of the conventional cell."]}, "run_times": {"this_property": ["r²SCAN+U single point with band energies (44 atoms, 80 k-points, bands at 125 k-points, spin-polarised): 1.9 min on 16 vCPUs (AMD EPYC).", "r²SCAN+U single point, 8 runs (spin-polarised): from 59 s (44 atoms, 48 k-points) to 1.8 min (88 atoms, 24 k-points) on 16 vCPUs (AMD EPYC), summing to 11 min.", "Together these used 3.5 vCPU-hours."]}}